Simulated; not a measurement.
{"series": "Core levels after adsorption of ethyl compounds, EtX, on amorphous Al₂O₃ with 7.2 OH per nm²", "what_changes": "the head group X", "about": "These values are gathered from the members' own records, and the series may have further members that aren't given here. A pair of members is compared in the methods that have both. The methods disagree on it if two put it in opposite orders, each by more than any stated margin, and it's otherwise too close to tell if one is within that margin. Signs are counted likewise. A percentage is null where the mean size is within the margin. Agreement between methods doesn't show that they're right.", "quantities": [{"quantity": "shift of the named atom's line from the free molecule's, in eV", "methods_and_checks": ["Plane-wave PAW DFT in VASP 6.6.1, as the difference of total energies with and without a core hole, corrected on a surface for the hole's periodic images. Each functional takes the same structure, which r²SCAN+rVV10 in our DFT code relaxed, mostly from a learned potential's proposal. Each element's binding energies are tied to one measured line, so the functionals' agreement on their size shows little, and it's their changes between members that test them. The runs have a frozen core, and on our test molecules r²SCAN's 2p shifts of Al, Si, P and S were on average 6 to 7% larger than all-electron PySCF's, by up to 0.6 eV, and some metals' were off by as large a share or more. A small shift whose initial- and final-state parts nearly cancel can be off by a larger one. A member with unlike atoms of an element gives the sort that its note names. Unless the quantity names an element, that atom can be of another element from one member to the next, as the one that binds comes first. Outside metals each face has its own zero, its vacuum level, so a change of binding energy between faces includes that of their potentials, and spectra wouldn't show it as it stands. Members can differ in their site and coverage, and their own records have the known errors."], "members": [{"member": "EtNH2", "note": "1s of N in EtNH2, bonded to 2 H and C, and to Al of the surface; counted from free EtNH2's N bonded to 2 H and C", "r²SCAN": 1.13, "HSE06": 1.18, "PBEsol": 1.04}, {"member": "EtOH", "note": "1s of O in EtOH, bonded to H and C, and to Al of the surface; counted from free EtOH's O bonded to H and C", "r²SCAN": 0.95, "HSE06": 0.97, "PBEsol": 0.83}, {"member": "EtSH", "note": "2p3/2 of S in EtSH, bonded to H and C, and to Al of the surface; counted from free EtSH's S bonded to H and C; its sort is unchecked against measurements", "r²SCAN": 0.24, "HSE06": 0.28, "PBEsol": 0.14}, {"member": "EtCOOH", "note": "1s of O in EtCOOH, bonded to C, and to Al of the surface; counted from free EtCOOH's O bonded to C", "r²SCAN": 0.07, "HSE06": 0.07, "PBEsol": -0.02}], "agreement": {"margin": 0.1, "all methods": {"on_each_member's_sign": {"agree": 3, "disagree": 0, "too_close_to_tell": 1}, "on_each_pair's_order": {"agree": 6, "disagree": 0}}, "HSE06 against r²SCAN": {"on_each_member's_sign": {"agree": 3, "disagree": 0, "too_close_to_tell": 1}, "on_each_pair's_order": {"agree": 6, "disagree": 0}, "mean_difference": 0.0275, "mean_absolute_difference_as_percent_of_the_mean_size": 4.6, "mean_absolute_difference_in_changes_between_members_as_percent_of_their_mean_size": 4.4}, "PBEsol against r²SCAN": {"on_each_member's_sign": {"agree": 3, "disagree": 0, "too_close_to_tell": 1}, "on_each_pair's_order": {"agree": 6, "disagree": 0}, "mean_difference": -0.1, "mean_absolute_difference_as_percent_of_the_mean_size": 16.7, "mean_absolute_difference_in_changes_between_members_as_percent_of_their_mean_size": 2.6}}}, {"quantity": "C 1s binding energy from the clean face's vacuum level, in eV", "methods_and_checks": ["Plane-wave PAW DFT in VASP 6.6.1, as the difference of total energies with and without a core hole, corrected on a surface for the hole's periodic images. Each functional takes the same structure, which r²SCAN+rVV10 in our DFT code relaxed, mostly from a learned potential's proposal. Each element's binding energies are tied to one measured line, so the functionals' agreement on their size shows little, and it's their changes between members that test them. The runs have a frozen core, and on our test molecules r²SCAN's 2p shifts of Al, Si, P and S were on average 6 to 7% larger than all-electron PySCF's, by up to 0.6 eV, and some metals' were off by as large a share or more. A small shift whose initial- and final-state parts nearly cancel can be off by a larger one. A member with unlike atoms of an element gives the sort that its note names. Unless the quantity names an element, that atom can be of another element from one member to the next, as the one that binds comes first. Outside metals each face has its own zero, its vacuum level, so a change of binding energy between faces includes that of their potentials, and spectra wouldn't show it as it stands. Members can differ in their site and coverage, and their own records have the known errors."], "members": [{"member": "EtNH2", "note": "1s of C in EtNH2, bonded to 2 H, N and C", "r²SCAN": 291.71, "HSE06": 291.77, "PBEsol": 291.65}, {"member": "EtOH", "note": "1s of C in EtOH, bonded to 2 H, O and C", "r²SCAN": 292.65, "HSE06": 292.74, "PBEsol": 292.55}, {"member": "EtSH", "note": "1s of C in EtSH, bonded to 2 H, C and S; its sort is unchecked against measurements", "r²SCAN": 291.27, "HSE06": 291.33, "PBEsol": 291.21}, {"member": "EtCOOH", "note": "1s of C in EtCOOH, bonded to 2 O and C; its own record has a doubt. Its energy was slow to settle, probably as electrons drifted into a level that the hole pulls down, so every functional's value may include some or all of that transfer. Its values, but for PBEsol's, are from a second start, which stops sooner, with less transfer of electrons, and where a transfer is real the first may be the better.", "HSE06": 295.24, "PBEsol": 294.72}]}, {"quantity": "shift from the substrate's own line, of a surface atom that the species has changed, in eV", "methods_and_checks": ["Plane-wave PAW DFT in VASP 6.6.1, as the difference of total energies with and without a core hole, corrected on a surface for the hole's periodic images. Each functional takes the same structure, which r²SCAN+rVV10 in our DFT code relaxed, mostly from a learned potential's proposal. Each element's binding energies are tied to one measured line, so the functionals' agreement on their size shows little, and it's their changes between members that test them. The runs have a frozen core, and on our test molecules r²SCAN's 2p shifts of Al, Si, P and S were on average 6 to 7% larger than all-electron PySCF's, by up to 0.6 eV, and some metals' were off by as large a share or more. A small shift whose initial- and final-state parts nearly cancel can be off by a larger one. A member with unlike atoms of an element gives the sort that its note names. Unless the quantity names an element, that atom can be of another element from one member to the next, as the one that binds comes first. Outside metals each face has its own zero, its vacuum level, so a change of binding energy between faces includes that of their potentials, and spectra wouldn't show it as it stands. Members can differ in their site and coverage, and their own records have the known errors."], "members": [{"member": "EtNH2", "note": "2p3/2 of surface Al bonded to 5 O, and to N of the species", "r²SCAN": 0.51, "HSE06": 0.52, "PBEsol": 0.48}, {"member": "EtOH", "note": "2p3/2 of surface Al bonded to 5 O, and to O of the species", "r²SCAN": 0.8, "HSE06": 0.82, "PBEsol": 0.77}, {"member": "EtSH", "note": "2p3/2 of surface Al bonded to 5 O, and to S of the species; its sort is unchecked against measurements", "r²SCAN": 0.63, "HSE06": 0.65, "PBEsol": 0.6}, {"member": "EtCOOH", "note": "2p3/2 of surface Al bonded to 5 O, and to O of the species", "r²SCAN": 0.68, "HSE06": 0.7, "PBEsol": 0.65}], "agreement": {"margin": 0.1, "all methods": {"on_each_member's_sign": {"agree": 4, "disagree": 0}, "on_each_pair's_order": {"agree": 5, "disagree": 0, "too_close_to_tell": 1}}, "HSE06 against r²SCAN": {"on_each_member's_sign": {"agree": 4, "disagree": 0}, "on_each_pair's_order": {"agree": 5, "disagree": 0, "too_close_to_tell": 1}, "mean_difference": 0.0175, "mean_absolute_difference_as_percent_of_the_mean_size": 2.7, "mean_absolute_difference_in_changes_between_members_as_percent_of_their_mean_size": 3.3}, "PBEsol against r²SCAN": {"on_each_member's_sign": {"agree": 4, "disagree": 0}, "on_each_pair's_order": {"agree": 5, "disagree": 0, "too_close_to_tell": 1}, "mean_difference": -0.03, "mean_absolute_difference_as_percent_of_the_mean_size": 4.6, "mean_absolute_difference_in_changes_between_members_as_percent_of_their_mean_size": 0.0}}}, {"quantity": "O 1s binding energy from the clean face's vacuum level, in eV", "methods_and_checks": ["Plane-wave PAW DFT in VASP 6.6.1, as the difference of total energies with and without a core hole, corrected on a surface for the hole's periodic images. Each functional takes the same structure, which r²SCAN+rVV10 in our DFT code relaxed, mostly from a learned potential's proposal. Each element's binding energies are tied to one measured line, so the functionals' agreement on their size shows little, and it's their changes between members that test them. The runs have a frozen core, and on our test molecules r²SCAN's 2p shifts of Al, Si, P and S were on average 6 to 7% larger than all-electron PySCF's, by up to 0.6 eV, and some metals' were off by as large a share or more. A small shift whose initial- and final-state parts nearly cancel can be off by a larger one. A member with unlike atoms of an element gives the sort that its note names. Unless the quantity names an element, that atom can be of another element from one member to the next, as the one that binds comes first. Outside metals each face has its own zero, its vacuum level, so a change of binding energy between faces includes that of their potentials, and spectra wouldn't show it as it stands. Members can differ in their site and coverage, and their own records have the known errors."], "members": [{"member": "EtOH", "note": "1s of O in EtOH, bonded to H and C, and to Al of the surface", "r²SCAN": 539.71, "HSE06": 539.73, "PBEsol": 539.66}, {"member": "EtCOOH", "note": "1s of O in EtCOOH, bonded to C, and to Al of the surface", "r²SCAN": 538.13, "HSE06": 538.12, "PBEsol": 538.1}], "agreement": {"margin": 0.1, "all methods": {"on_each_member's_sign": {"agree": 2, "disagree": 0}, "on_each_pair's_order": {"agree": 1, "disagree": 0}}, "HSE06 against r²SCAN": {"on_each_member's_sign": {"agree": 2, "disagree": 0}, "on_each_pair's_order": {"agree": 1, "disagree": 0}, "mean_difference": 0.005, "mean_absolute_difference_as_percent_of_the_mean_size": 0.0, "mean_absolute_difference_in_changes_between_members_as_percent_of_their_mean_size": 1.9}, "PBEsol against r²SCAN": {"on_each_member's_sign": {"agree": 2, "disagree": 0}, "on_each_pair's_order": {"agree": 1, "disagree": 0}, "mean_difference": -0.04, "mean_absolute_difference_as_percent_of_the_mean_size": 0.0, "mean_absolute_difference_in_changes_between_members_as_percent_of_their_mean_size": 1.3}}}]}